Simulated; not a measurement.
{"formula": "Ac4Rh3", "space_group": "C2/m", "property": "electric field gradients and quadrupole couplings", "method": {"name": "r²SCAN", "program": "dft", "known_error": "In our tests on 74 crystals, 83 quadrupole couplings of various elements lay typically 10% from the measured ones, and within 25% four times in five, though small ones can be far off."}, "notes": ["The gradients are for atoms at rest. Vzz is the tensor's principal value of largest size. A site's number counts its element's sites in the structure's order.", "We haven't compared a gradient at Ac1 and Ac2 with measurement, so the known error doesn't cover it.", "The values leave out spin–orbit coupling."], "caution": "Some of these results are doubtful; see the notes after them.", "values": {"sites": {"Ac1": {"Vzz_1e21_V_per_m2": 16.6, "asymmetry": 0.38, "Vzz_axis": "at 28° to its shortest bond (to Rh)"}, "Ac2": {"Vzz_1e21_V_per_m2": 14.5, "asymmetry": 0.08, "Vzz_axis": "at 52° to its shortest bond (to Rh)"}, "Rh1": {"Vzz_1e21_V_per_m2": -7.82, "asymmetry": 0.08}, "Rh2": {"Vzz_1e21_V_per_m2": -7.27, "asymmetry": 0.06}}}, "structure": {"cell": {"a": 15.157, "b": 4.452, "c": 7.505, "beta": 119.49}, "sites": [["Ac", "4i", 0.134, 0, 0.7998], ["Ac", "4i", 0.3755, 0, 0.7071], ["Rh", "2a", 0, 0, 0], ["Rh", "4i", 0.2396, 0, 0.24]], "relaxed_in": "r²SCAN", "starting_structure": "a calculated one from the Alexandria database"}, "ground_state": {"method": "r²SCAN", "program": "dft", "energy_above_hull_meV_per_atom": 7, "magnetic_order": "none"}, "notes_on_the_results": {"notes": ["At Rh1 and Rh2, a coarser mesh of k-points may change the gradient by up to a quarter, or by 0.04 × 10²¹ V/m² where it is small.", "The remaining notes are on the crystal's structure and ground state.", "An estimate puts this formula's other structure higher. It rests on a stored DFT result in the DFT code's r²SCAN+rVV10, shifted by a fit to the scale of the DFT code's r²SCAN. Only the shift depends on a structure that a learned potential relaxed."]}, "run_times": {"this_property": ["r²SCAN single point with electric field gradients, 2 runs (7 atoms): 29 s (960 k-points) and 64 s (1,980 k-points) on 16 vCPUs (Intel Xeon)."]}}